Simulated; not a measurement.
{"formula": "Ba2Pd6BSb", "space_group": "R-3m", "property": "Bader charges", "method": {"name": "r²SCAN, with Bader's analysis of the density", "program": "our DFT code", "known_error": "In our tests on over 100 crystals, our DFT code's and VASP's mean charges of an element differed by 0.01 e in the median, and by about 0.3 e at most, in perchlorates, where our DFT code's match a calculation with all the electrons."}, "notes": ["A Bader charge is not an oxidation state: in a salt it's usually smaller, and in an alloy it also counts how the atoms share the space.", "Our own script averages the atoms' charges, and gives any maximum of the density on a bond between two like atoms of a non-metal or metalloid to those atoms.", "Electrons between the atoms, as in an electride, count as an atom's unless the density has a maximum there.", "The values leave out spin–orbit coupling."], "values": {"mean_charges_e": {"Ba": 1.29, "Pd": -0.41, "B": 0.15, "Sb": -0.27}, "mean_basin_volumes_Å3": {"Ba": 25.0, "Pd": 20.6, "B": 6.9, "Sb": 25.7}}, "structure": {"cell": {"a": 6.083, "c": 19.319}, "sites": [["Ba", "6c", 0, 0, 0.2245], ["Pd", "18h", 0.1588, 0.8412, 0.6119], ["B", "3a", 0, 0, 0], ["Sb", "3b", 0, 0, 0.5]], "relaxed_in": "r²SCAN", "starting_structure": "a calculated one from the Alexandria database"}, "ground_state": {"method": "r²SCAN", "program": "our DFT code", "energy_above_hull_meV_per_atom": 34, "magnetic_order": "none"}, "run_times": {"this_property": ["Our DFT code, r²SCAN single point with Bader charges (10 atoms, 448 k-points): 45 s on 4 vCPUs (AMD EPYC)."]}}